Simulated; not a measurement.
{"formula": "Y2Si2O7", "space_group": "C2/m", "property": "vacancy", "of": {"defect": "Y vacancy", "charge": 0}, "method": {"name": "r²SCAN supercell, relaxed in a fixed cell", "program": "dft", "known_error": "In 25 pure metals the vacancy's energy was 0.3 eV from the measured one on average and up to 1.1 eV off, and five vacancies other than O's in compounds with a gap were 0.2 to 1.1 eV too low; no alloy or metallic compound was checked, and of magnetic compounds only two oxides, whose O vacancies were 0.3 and 0.9 eV too high."}, "notes": ["Those differ slightly, which adds to the error of any difference between the runs, and can by itself fail a check.", "It is in a supercell of 88 atoms that repeats every 10.5 Å.", "In the compound the chemical potential of Y is at most its element's, and wherever it is lower, the vacancy costs less by as much.", "Only the neutral defect was calculated, though in a crystal with a gap a charged one may cost less.", "The remaining notes are on the crystal's structure and ground state.", "The gap in r²SCAN is typically 20 to 30% too narrow, by our tests."], "caution": "Some of these results are doubtful; see the notes after them.", "values": {"formation_energy_with_its_atom_put_in_its_element_eV": 15.77, "the_same_with_no_atom_moved_eV": 17.02, "element_as": "hcp Y (space group P6_3/mmc, ferromagnetic in r²SCAN, unlike the real metal; the moments lower that metal by about 40 meV per Y atom)", "change_of_net_moment_muB": 3.0}, "structure": {"cell": {"a": 6.884, "b": 8.992, "c": 4.732, "beta": 101.8}, "sites": [["Y", "4g", 0, 0.3065, 0], ["Si", "4i", 0.2179, 0, 0.4128], ["O", "2c", 0, 0, 0.5], ["O", "4i", 0.3798, 0, 0.7144], ["O", "8j", 0.2357, 0.1489, 0.2224]], "relaxed_in": "r²SCAN", "starting_structure": "a measured one from the Crystallography Open Database"}, "ground_state": {"method": "r²SCAN", "program": "dft", "energy_above_hull_meV_per_atom": 0, "magnetic_order": "none"}, "notes_on_the_results": {"notes": ["Relaxing moves the nearest atoms: 6 O by 0.11 to 0.68 Å outwards. The distances that shorten by 0.4 Å or more, to under 3.6 Å, are 2 O–Y from 3.63 to 2.81 Å, 2 O–O from 2.87 to 2.43 Å, 2 O–Si from 4.09 to 3.51 Å, 2 O–O from 3.75 to 3.13 Å, 2 O–O from 3.72 to 3.28 Å and 2 O–O from 3.89 to 3.45 Å. Further out, 2 O move by 0.7 Å.", "The crystal's gap in r²SCAN is 5.45 eV, and the vacancy leaves 1.0 empty states in it, about 0.4 eV above the valence band, and 2.0 empty states in it, about 0.9 eV above the valence band. Its filled levels lie up to about 0.3 eV above the valence band.", "Many real oxides, nitrides and halides trap a hole on one or two anions beside a cation's vacancy, and a functional without exact exchange tends to spread it. So such a vacancy's empty levels may lie much deeper in the gap, and nothing here shows that it is a shallow acceptor.", "A learned potential (PET-OMat) gave DFT its first guess, and found no other low minimum by pushing the atoms around this vacancy. From the undistorted crystal, DFT reached the same energy. Four further starting structures for DFT had a new bond between two of the vacancy's anions. Those gave no clearly lower form. Also relaxed: the same site from a starting structure with bonded anions, 0.75 eV higher (its largest move is O's 1.17 Å, its shortest new contact is O–O at 1.49 Å and its highest filled level lies about 0.4 eV above the valence band); the same site from a starting structure with bonded anions, 1.06 eV higher (its largest move is O's 1.07 Å, its shortest new contact is O–O at 1.50 Å and its highest filled level lies about 0.3 eV above the valence band)."]}, "run_times": {"this_property": ["The learned potential PET-OMat, relaxations of a supercell with a vacancy (87 atoms, 1 defect position): 1.8 min on 16 vCPUs (AMD EPYC).", "r²SCAN relaxation in a fixed cell, 13 runs (9 k-points): from 52 s (87 atoms, 7 steps) to 5.8 min (87 atoms, spin-polarised, 13 steps) on 16 vCPUs (AMD EPYC), summing to 29 min.", "r²SCAN single point, 15 runs (87 atoms, spin-polarised): from 42 s to 83 s (both of those: 9 k-points) on 16 vCPUs (AMD EPYC), summing to 15 min.", "r²SCAN single point, 2 runs (11 atoms): 5 s (72 k-points) and 7 s (128 k-points) on 4 vCPUs (AMD EPYC).", "r²SCAN single point, 8 runs (87 atoms, 9 k-points, spin-polarised): 2.9 to 4.1 min each on 16 vCPUs (AMD EPYC), summing to 27 min.", "Together these used 20 vCPU-hours.", "Its runs, timed or not, include those on the perfect crystal, but not any shared ones behind its element's energy."]}}